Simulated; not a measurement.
{"material": "amorphous Ge₁₀Se₇₆S₁₄", "family": "selector and phase-change alloys", "design": {"base": "Se", "second": "S", "second_percent": 14, "third": "Ge", "third_percent": 10, "fourth": null, "fourth_percent": 0}, "nominal_atomic_percent": {"Ge": 10.0, "S": 14.0, "Se": 76.0}, "method": "One cell of this glass, which learned potentials quenched from the melt and DFT then relaxed. One cell's values scatter about the glass's. The melts were cooled under a load, which was chosen to bring six trial glasses near their measured densities. So fast a quench leaves more disorder than a real glass has, and the composition may really crystallise or unmix. VASP then calculated the cells in r²SCAN+rVV10 at one k-point, without spin. A learned potential proposes how the ions follow a strain or a field, and directions in which it slides are pinned. That can leave one cell's modulus a fifth too high. The moduli are Voigt's averages, an upper bound. Neighbours are counted within 0.4 Å of the sum of their covalent radii but not across four-membered rings, and their means are over the atoms. The mean bond length averages each kind of bond's median. The formation energy is from the elements' crystals and molecules, with no correction. The electrons' responses are plain r²SCAN's. The spectrum is of independent electrons on a finer mesh, with the empty bands raised by HSE06's shift. Tauc's line is fitted where α is 100,000 to 400,000 per cm. The index is at 1550 nm, from that spectrum alone. The index leaves out the defects' absorption, below the Tauc gap or under 0.25 eV in r²SCAN. A nearly gapless cell's index can be a fifth from the others'.", "check_against_measurements": {"summary": "Against measurements on chalcogenide films and glasses, this method's mean error, and its root-mean-square error in a change, were: density 3% low and 4% (32 cases, and 1 with no value); Young's modulus 14% low and 20% (32 cases); index 7% high and 11% (18 cases); dielectric constant κ 4% high and 24% (8 cases, and 2 with no value); Tauc gap 22% low and 29% (27 cases). Over amorphous materials of all sorts, they were 1% high and 2% for 50 bond lengths, and 1% high and 13% for 53 coordination numbers. Between like materials the Tauc gap did no better than predicting no change. There were too few cases to judge dielectric constant κ. No formation energy or thermal conductivity was compared.", "properties": {"density": {"bar": "met", "least_change_taken_as_resolved": "10%"}, "Young's modulus": {"bar": "missed, with an error in a change of 20%, against a bar of 13% and 44% for predicting no change", "least_change_taken_as_resolved": "22%"}, "refractive index": {"bar": "missed, with an error in a change of 11%, against a bar of 3.5% and 22% for predicting no change", "least_change_taken_as_resolved": "13%"}, "mean bond length": {"bar": "missed, with an error in a change of 2.7% among films, against a bar of 2% and 22% for predicting no change", "least_change_taken_as_resolved": "4%"}, "mean coordination number": {"bar": "missed, with an error in a change of 13% (15% among films), against a bar of 10% and 69% for predicting no change", "least_change_taken_as_resolved": "17%"}}, "failed": {"Tauc gap, between like materials": "an error in a change of 29%, against a bar of 9% and 24% for predicting no change"}}, "atoms_in_the_cell": {"Ge": 10, "S": 14, "Se": 76}, "density_g_per_cm3": 3.829, "youngs_modulus_gpa": 10.448, "mean_coordination": 2.2, "mean_bond_length_angstrom": 2.331, "formation_energy_ev_per_atom": 0.001, "static_dielectric_constant": 6.853, "refractive_index": 2.425, "tauc_gap_ev": 1.75, "bulk_modulus_gpa": 9.176, "shear_modulus_gpa": 3.987, "electronic_dielectric_constant": 5.863, "hse06_gap_between_levels_at_gamma_ev": 2.076, "failures": [], "structure_from_the_learned_potential": {"cubic_cell_side_angstrom": 14.651, "positions_angstrom": {"Ge": [[8.214, 13.178, 9.449], [2.901, 8.001, 6.745], [4.187, 5.689, 14.102], [8.383, 2.604, 2.675], [7.431, 2.712, 5.969], [9.21, 11.159, 6.705], [14.651, 11.861, 9.336], [2.487, 6.607, 1.812], [2.654, 0.372, 9.216], [1.123, 11.025, 6.154]], "S": [[14.089, 13.874, 8.459], [2.175, 3.629, 3.516], [13.003, 1.776, 0.019], [1.008, 8.8, 5.873], [9.223, 4.64, 11.716], [13.283, 3.669, 9.893], [11.98, 4.298, 5.764], [1.929, 11.331, 8.257], [0.423, 0.513, 9.697], [13.77, 1.607, 12.79], [1.834, 8.744, 2.045], [3.942, 2.846, 7.275], [4.747, 3.698, 13.208], [2.203, 11.976, 4.431]], "Se": [[2.439, 11.141, 11.944], [3.348, 2.654, 9.419], [8.458, 13.944, 2.583], [6.178, 8.115, 7.657], [11.969, 11.04, 12.296], [3.1, 7.469, 11.289], [12.108, 8.836, 4.108], [9.706, 13.892, 4.59], [9.465, 0.992, 1.303], [6.228, 8.347, 5.323], [13.788, 13.138, 3.958], [7.443, 9.289, 13.989], [9.095, 8.537, 12.483], [12.262, 0.621, 11.552], [6.912, 12.384, 12.724], [0.429, 12.269, 11.656], [3.882, 0.739, 14.405], [4.222, 7.149, 4.923], [7.925, 2.145, 8.237], [10.238, 11.588, 4.62], [4.119, 10.801, 4.315], [5.617, 12.464, 3.672], [11.517, 2.444, 10.112], [8.582, 10.23, 1.169], [6.747, 3.378, 14.091], [3.912, 5.942, 9.531], [6.986, 13.936, 7.556], [2.13, 6.165, 8.085], [11.628, 3.479, 0.152], [12.377, 3.972, 3.647], [3.365, 13.356, 0.878], [0.75, 2.566, 2.234], [10.886, 7.544, 2.575], [6.994, 5.054, 5.656], [11.789, 6.946, 13.809], [6.655, 11.634, 10.49], [13.611, 1.935, 3.62], [14.382, 3.136, 8.015], [8.708, 8.459, 2.709], [14.244, 8.239, 9.064], [8.242, 5.442, 9.917], [5.015, 7.349, 12.573], [2.921, 14.234, 7.006], [13.506, 11.689, 5.811], [12.175, 6.342, 11.597], [13.825, 5.019, 6.736], [1.406, 5.684, 3.722], [5.993, 2.338, 2.842], [2.391, 1.733, 6.204], [6.976, 0.05, 12.361], [9.413, 2.228, 4.785], [8.891, 5.635, 4.434], [2.54, 0.425, 12.538], [5.428, 12.374, 1.295], [3.765, 13.798, 10.92], [8.098, 5.228, 13.522], [4.822, 6.133, 1.691], [5.832, 1.279, 4.916], [6.863, 11.659, 6.898], [4.28, 9.43, 8.085], [9.898, 10.434, 11.38], [6.685, 3.771, 9.399], [10.248, 12.413, 8.468], [14.277, 7.439, 11.234], [11.918, 11.261, 1.326], [8.597, 4.938, 2.185], [14.09, 11.76, 2.088], [3.089, 9.675, 0.529], [1.834, 5.73, 14.341], [1.765, 9.263, 13.213], [11.561, 12.56, 14.05], [13.026, 5.406, 0.412], [8.973, 0.057, 11.107], [9.345, 8.771, 6.864], [11.551, 8.128, 6.27], [12.973, 10.238, 8.919]]}}, "structure_relaxed_by_dft": {"cubic_cell_side_angstrom": 14.6, "positions_angstrom": {"Ge": [[8.201, 13.044, 9.492], [2.922, 8.012, 6.857], [4.131, 6.278, 14.089], [8.528, 2.422, 2.768], [7.191, 2.473, 5.961], [9.166, 11.059, 6.709], [0.047, 12.042, 9.251], [2.48, 6.877, 2.004], [2.978, 0.329, 8.893], [1.073, 11.012, 6.156]], "S": [[14.243, 13.999, 8.164], [2.193, 3.799, 3.635], [13.036, 1.648, 14.524], [0.991, 8.769, 5.98], [9.352, 4.18, 11.787], [13.346, 3.651, 9.735], [11.863, 4.36, 5.668], [1.951, 11.348, 8.232], [0.748, 0.668, 9.326], [13.869, 1.546, 12.661], [1.562, 8.914, 2.309], [3.785, 2.955, 6.816], [4.769, 4.445, 12.882], [2.112, 11.856, 4.349]], "Se": [[1.967, 10.827, 11.882], [3.554, 2.666, 9.021], [8.559, 13.723, 2.425], [6.102, 7.951, 7.923], [11.983, 11.024, 12.289], [2.728, 7.438, 11.338], [12.055, 8.697, 4.204], [9.548, 13.674, 4.571], [9.772, 0.872, 1.429], [6.349, 8.326, 5.623], [13.614, 13.102, 3.984], [7.485, 9.098, 13.906], [9.17, 8.397, 12.402], [12.519, 0.511, 11.292], [7.03, 12.277, 12.797], [0.496, 12.64, 11.515], [4.331, 0.631, 14.081], [4.293, 7.287, 5.011], [7.576, 1.972, 8.287], [10.204, 11.377, 4.608], [4.044, 10.711, 4.335], [5.495, 12.37, 3.565], [11.632, 2.353, 9.99], [8.552, 10.037, 1.18], [6.47, 3.619, 13.978], [3.756, 5.944, 9.769], [6.807, 13.756, 7.694], [2.201, 6.068, 8.068], [11.603, 3.307, 0.08], [12.208, 3.925, 3.557], [3.474, 13.243, 0.559], [0.802, 2.776, 2.27], [10.809, 7.341, 2.742], [6.513, 4.719, 5.48], [11.65, 6.8, 13.755], [6.728, 11.465, 10.591], [13.612, 2.003, 3.563], [14.406, 3.228, 7.806], [8.642, 8.309, 2.773], [14.187, 8.367, 9.063], [8.565, 5.14, 9.955], [4.555, 8.124, 12.598], [3.295, 14.161, 6.692], [13.378, 11.61, 5.813], [11.977, 6.359, 11.483], [13.722, 5.113, 6.583], [1.448, 5.857, 3.908], [6.156, 1.998, 2.729], [2.345, 1.572, 5.925], [7.089, 14.59, 12.445], [9.33, 2.109, 4.974], [8.516, 5.463, 4.534], [2.956, 0.6, 12.238], [5.367, 12.064, 1.216], [4.028, 13.728, 10.639], [8.321, 5.024, 13.546], [4.852, 6.673, 1.736], [5.854, 0.886, 4.766], [6.814, 11.516, 6.863], [4.252, 9.383, 8.276], [9.959, 10.323, 11.334], [6.686, 3.832, 9.434], [10.22, 12.412, 8.375], [14.024, 7.604, 11.237], [11.829, 11.122, 1.36], [8.531, 4.776, 2.276], [13.971, 11.737, 2.117], [2.504, 10.024, 0.699], [1.804, 5.991, 14.513], [0.965, 9.493, 13.488], [11.389, 12.448, 14.071], [12.985, 5.252, 0.297], [9.058, 14.547, 11.107], [9.361, 8.685, 7.057], [11.557, 8.084, 6.407], [12.946, 10.388, 8.9]]}}, "run_times": ["melt and quench on a learned NEP in LAMMPS, and an anneal on PET-MAD-S 1.6, 6 runs (100 atoms): 617 to 1,180 s each on 4 vCPUs (AMD EPYC, Intel Xeon).", "r²SCAN+rVV10 relaxation in VASP, 6 runs (100 atoms): 396 to 1,865 s each on 16 vCPUs (AMD EPYC, Intel Xeon).", "r²SCAN response to a field in VASP, 4 runs (100 atoms): 1,162 to 2,817 s each on 16 vCPUs (AMD EPYC, Intel Xeon).", "r²SCAN+rVV10 force constants in VASP, 4 runs (100 atoms): 576 to 736 s each on 16 vCPUs (AMD EPYC, Intel Xeon).", "r²SCAN+rVV10 elastic constants in VASP, 6 runs (100 atoms): 891 to 1,588 s each on 16 vCPUs (AMD EPYC, Intel Xeon).", "HSE06 levels in VASP, 4 runs (100 atoms): 181 to 231 s each on 16 vCPUs (AMD EPYC, Intel Xeon).", "r²SCAN optical spectrum in VASP, 4 runs (100 atoms): 479 to 1,037 s each on 16 vCPUs (AMD EPYC, Intel Xeon)."]}